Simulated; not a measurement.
{"formula": "In3SbS6", "space_group": "P2_1/m", "property": "Mössbauer parameters", "of": {"nucleus": "121Sb"}, "method": {"name": "r²SCAN+rVV10", "program": "dft", "known_error": "In our tests its isomer shifts missed 16 measured ones by 0.5 mm/s on average, and its quadrupole couplings missed 83 measured ones of various elements, three of them Sb's, by 10% in the median."}, "notes": ["The parameters are for atoms at rest. Velocities are for the γ ray of 37.13 keV. The coupling is eQVzz, for the ground level's tabulated quadrupole moment Q of −543 mb (Stone, IAEA, INDC(NDS)-0833, 2021).", "The isomer shift is against InSb, from the density at the nucleus by a straight line that is fitted to the measured shifts of 16 sites. In our tests that line put InSb itself at +0.47 mm/s, and not at zero. How well it ranks similar crystals hasn't been tested.", "Spin–orbit coupling is left out, which can move the gradients at and beside In and Sb. In our tests it moved some heavy elements' by next to nothing, and Bi's in Bi₂Se₃ by over half.", "The remaining notes are on the crystal's structure and ground state.", "The gap in r²SCAN+rVV10 is typically 20 to 30% too narrow, by our tests."], "values": {"sites": {"Sb": {"isomer_shift_mm_per_s": -7.18, "quadrupole_coupling_mm_per_s": 6.72, "Vzz_1e21_V_per_m2": -15.3, "asymmetry": 0.04, "Vzz_axis": "at 12° to its shortest bond (to S)"}}}, "structure": {"cell": {"a": 10.661, "b": 3.86, "c": 12.473, "beta": 116.46}, "sites": [["In", "2e", 0.0291, 0.25, 0.1329], ["In", "2e", 0.221, 0.25, 0.7122], ["In", "2e", 0.6214, 0.25, 0.4693], ["Sb", "2e", 0.4109, 0.25, 0.0914], ["S", "2e", 0.014, 0.25, 0.7531], ["S", "2e", 0.3506, 0.25, 0.3914], ["S", "2e", 0.4747, 0.25, 0.7447], ["S", "2e", 0.6462, 0.25, 0.0893], ["S", "2e", 0.8346, 0.25, 0.4343], ["S", "2e", 0.8372, 0.25, 0.9185]], "relaxed_in": "r²SCAN+rVV10", "starting_structure": "a calculated one from the Alexandria database"}, "ground_state": {"method": "r²SCAN+rVV10", "program": "dft", "energy_above_hull_meV_per_atom": 32, "magnetic_order": "none"}, "notes_on_the_results": {"notes": ["By Löwdin's projections, Sb's valence shell holds 1.89 s and 2.29 p electrons, of which the p orbital along the axis of Vzz holds 0.83 electrons, and the two across it 0.73 each on average. These counts move charge from anions to cations, so they compare only between sites with like neighbours, and to about 0.03 electron. In our tests an imbalance of under 0.2 electron followed the gradient poorly. In a few test crystals an s electron was worth about −19 mm/s of shift, and a p electron +1."]}, "run_times": {"this_property": ["r²SCAN+rVV10 single point with electric field gradients (20 atoms, 84 k-points): 14 s on 16 vCPUs (AMD EPYC).", "r²SCAN+rVV10 single point (20 atoms, 84 k-points): 17 s on 16 vCPUs (AMD EPYC).", "Together these used 8.3 vCPU-minutes."]}}